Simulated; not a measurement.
{"title": "H₂O breaking the Si–O back bond of (*O)₂SiF₂, on α-quartz SiO₂(0001) with 9.7 geminal silanols per nm²", "sort": "cleavage of a back bond", "process": "chemical etching, by neutral molecules or atoms in a vacuum, with no ions, light or solvent", "equation": "(*O)₂SiF₂ + H₂O(g) → (*O)SiF₂(OH) + *OH", "notation": "A star marks an atom that is bound to the rest of the solid, a dot a dangling bond, and (g) one molecule or atom in the gas.", "surface": "α-quartz SiO₂(0001) with 9.7 geminal silanols per nm². On the reacting Si atom, F and F took the place of OH and OH.", "molecules": ["H₂O, water"], "series": [{"series": "A molecule breaks one of a surface atom's bonds (the proton's relay: none; the surface: α-quartz SiO₂(0001) with 9.7 geminal silanols per nm²; the site: 1; the bond: to *O (a back bond); the atom's end groups: F₂; the atom's bonds to the solid: 2)", "what_changes": "the etchant", "here": "H₂O"}, {"series": "A molecule breaks one of a surface atom's bonds (the etchant: H₂O; the surface: α-quartz SiO₂(0001) with 9.7 geminal silanols per nm²; the site: 1; the bond: to *O (a back bond); the atom's end groups: F₂; the atom's bonds to the solid: 2)", "what_changes": "the proton's relay", "here": "none"}, {"series": "A molecule breaks one of a surface atom's bonds (the etchant: H₂O; the proton's relay: none; the surface: α-quartz SiO₂(0001) with 9.7 geminal silanols per nm²; the site: 1; the bond: to *O (a back bond); the atom's bonds to the solid: 2)", "what_changes": "the atom's end groups", "here": "F₂"}, {"series": "A molecule breaks one of a surface atom's bonds (the etchant: H₂O; the proton's relay: none; the atom's end groups: F₂; the atom's bonds to the solid: 2; the kind of bond: one to the solid)", "what_changes": "the surface and its site", "here": "α-quartz SiO₂(0001) with 9.7 geminal silanols per nm²; site 1; (*O)₂SiF₂; bond to *O (a back bond)"}, {"series": "A molecule breaks one of a surface atom's bonds (the etchant: H₂O; the proton's relay: none; the surface: α-quartz SiO₂(0001) with 9.7 geminal silanols per nm²; the site: 1; the atom's end groups at first: F₂; the kind of bond: one to the solid; the earlier steps' gas: HF)", "what_changes": "the number of earlier steps on that atom", "here": "0, (*O)₂SiF₂, bond to *O (a back bond)"}], "method": {"slab": "The slab was cut from the bulk crystal, with five planes of Si. Its lowest layers are held at the bulk's places, and their cut bonds are capped with OH. Its top was annealed with the learned potential PET-MAD-S 1.6, and r²SCAN+rVV10 then chose among several forms. For this record DFT relaxed all but the 56 held atoms of the slab's 145 (Si₃₅H₂₆O₈₂F₂), in a periodic cell of 12.88 by 12.88 Å at 120° (1.44 nm²) that is 25 Å high.", "dft": "Plane-wave PAW DFT, with a cutoff of 570 eV (around which the plane waves fade out), the Γ point alone, Gaussian smearing of 0.01 eV and a dipole correction. Each gas is one molecule in a box, at the same cutoff. Structures were converged on r²SCAN+rVV10's own forces, to 0.03 eV/Å unless a doubt says otherwise, by our optimiser, in which a learned potential only chooses the next point. Each energy is then a single point with a search for lower electronic states, magnetic ones included. The values in HSE06-D3(BJ), rev-vdW-DF2, RPBE and ωB97M-V are such single points on r²SCAN+rVV10's structures, and not those methods' own minima or saddles. RPBE has no dispersion term, so can put a state that dispersion binds, as it does a large adsorbed molecule, far too high.", "search": "Paths were searched with the potential PET-MAD (PET-MAD-S 1.6, learned from r²SCAN without spin), with D3(BJ) added. From 2 choices of reacting atoms it relaxed 179 poses with the bonds half made, tried to climb from 26 of them to saddles, and drove the bonds from 16 other starts, and found 42 paths, repeats included. 5 of the lowest paths were then tried in DFT. The record gives one that runs downhill from the gas if there is one, and otherwise the lowest, preferring those without side reactions. Each saddle has a negative curvature in DFT, and was followed down on both sides. A lower path, or another reaction altogether, may exist. Any barrier between the gas and the path's start wasn't searched for in DFT. Beside those counts, a second search from 40 new starts, with another learned potential, offered DFT two further paths.", "clusters": "A value “on a cluster” is the slab's in ωB97M-V, plus the named method's less ωB97M-V's on H6F2O3Si2, which is cut from each structure around the reacting atoms, with H on its 4 cut bonds. A gas is its own cluster. Those runs are the DFT code's, all-electron and scalar-relativistic, with the functionals in x2c-TZVPPall with added diffuse functions, and with no counterpoise correction. CCSD(T) is on restricted Hartree–Fock orbitals, with a frozen core and frozen natural orbitals, in x2c-TZVPPall, and MP2 adds the step to x2c-QZVPPall with diffuse functions, without extrapolating. Whatever the cluster leaves out, such as most of a molecule's binding by dispersion, stays the hybrid's. As a test of the cut, the change from r²SCAN+rVV10 to ωB97M-V in the barrier differs by 0.04 eV between cluster and slab, or 3% of that value. The lowest product has a cluster of its own, around its reacting atoms and any other changed bonds, which is cut from the surface before the step too. No test of that cut is given.", "zero_point_terms": "They are harmonic, from the vibrations of 9 atoms at and around the reacting bonds, with all the others held.", "warnings": "The optimiser's points go through the program's interface for dynamics, which can warn of a trajectory's energy whenever the search jumps to an unrelated structure. A real change of electronic state at a given structure shows against its single point, and is then listed as a doubt."}, "known_errors": ["Where 17 saddles from the same search were set against experiments, mostly for small molecules on silicon and metals, r²SCAN+rVV10's energy from the gas was off by 0.38 eV on average (70% of their mean size), and too low in 16. Against seven measured activation energies of eliminations from silanes, halodisilanes and germanes in the gas, r²SCAN+rVV10 with zero-point terms was off by 0.18 eV on average (8%), and missed our mark on the changes between like reactions (0.28 eV off, or about 100% of their mean size). On those molecules ωB97M-V (7%) and CCSD(T) (5%) met our marks. The highest step of one atom's removal didn't predict the measured activation energies of eight whole etches of Si and SiO₂, and missed our mark. Three of those, all by halogens or their atoms, had a stage for which no path to a stable product was found, and the other five were off by 0.8 eV on average (about 80%).", "In a random 44 steps with a whole barrier, a harder search from another seed moved that by a mean 0.04 eV (3%), and lowered no highest saddle by over 0.05 eV, but in two it found only a barrier 0.3 or 0.5 eV (5 or 48%) higher. Of eight with a partial or stray path, it lowered one by 1.05 eV (75% of those barriers' mean). Of 11 with no barrier, it gave a saddle in one. ", "Energies are electronic ones, extrapolated to no smearing, with no zero-point, thermal or entropy terms and no spin–orbit coupling. They hold for this slab and coverage, and the slab's size wasn't varied for this case."], "reacting_bonds": {"mechanism_searched": "The reacting Si atom gains OH, and the O atom from which it parts gains H.", "site_and_mechanism": "directly", "bonds_to_form": ["Si85–O146", "O77–H147"], "bonds_to_break": ["O146–H147", "Si85–O77"]}, "outcome": "Two saddles were found on the path.", "values": [{"quantity": "barrier", "definition": "The energy of saddle 2 less that of the adsorbed complex. It's the path's largest rise from a minimum to a later saddle. The path itself starts 0.14 eV above the latter, and no barrier between those two was calculated.", "eV": {"r²SCAN+rVV10": 1.39, "CCSD(T) on a cluster": 1.61, "HSE06-D3(BJ)": 1.48, "rev-vdW-DF2": 1.37, "RPBE": 1.7, "ωB97M-V": 1.49}, "agreement": "The slab's 4 methods with dispersion span 0.12 eV, or 9% of r²SCAN+rVV10's value.", "zero_point_term_to_add_eV": {"r²SCAN+rVV10": -0.09}}, {"quantity": "saddle's energy from the gas", "definition": "The energy of saddle 2 less that of the reactants apart. It's negative where the saddle lies below the gas's level.", "eV": {"r²SCAN+rVV10": 0.66, "CCSD(T) on a cluster": 0.93, "HSE06-D3(BJ)": 0.8, "rev-vdW-DF2": 0.71, "RPBE": 1.34, "ωB97M-V": 0.8}, "agreement": "The slab's 4 methods with dispersion agree on the sign, and span 0.14 eV, or 21% of r²SCAN+rVV10's value. RPBE, without dispersion, has the same sign as r²SCAN+rVV10.", "zero_point_term_to_add_eV": {"r²SCAN+rVV10": 0.0}}, {"quantity": "reverse barrier", "definition": "The energy of saddle 2 less that of the path's end. It's the largest such rise on the way back from the path's end.", "eV": {"r²SCAN+rVV10": 1.01, "CCSD(T) on a cluster": 1.15, "HSE06-D3(BJ)": 1.03, "rev-vdW-DF2": 0.97, "RPBE": 1.1, "ωB97M-V": 1.11}, "agreement": "The slab's 4 methods with dispersion span 0.14 eV, or 14% of r²SCAN+rVV10's value.", "zero_point_term_to_add_eV": {"r²SCAN+rVV10": -0.09}}, {"quantity": "adsorption energy", "definition": "The energy of the adsorbed complex less that of the reactants apart. It's negative where the gas binds, before it reacts. Only places near the reacting sites were searched.", "eV": {"CCSD(T) on a cluster": -0.69, "HSE06-D3(BJ)": -0.67, "rev-vdW-DF2": -0.66, "RPBE": -0.36, "ωB97M-V": -0.68}, "zero_point_term_to_add_eV": {"r²SCAN+rVV10": 0.09}}, {"quantity": "reaction energy", "definition": "The energy of the path's end less that of the reactants apart. It's negative where the step releases energy. The product is the minimum in which this path ends, and may not be the lowest.", "eV": {"r²SCAN+rVV10": -0.35, "CCSD(T) on a cluster": -0.23, "HSE06-D3(BJ)": -0.23, "rev-vdW-DF2": -0.26, "RPBE": 0.24, "ωB97M-V": -0.31}, "agreement": "The slab's 4 methods with dispersion agree on the sign, and span 0.12 eV, or 34% of r²SCAN+rVV10's value. RPBE, without dispersion, has the opposite sign to r²SCAN+rVV10.", "zero_point_term_to_add_eV": {"r²SCAN+rVV10": 0.09}}, {"quantity": "reaction energy to the lowest product found", "definition": "The same equation's energy, to the lowest product found, which another step's search on this surface had reached, and DFT relaxed again here. No path to that product was calculated. This case's series take this value. Its route or site: directly. In it O77 is bonded to H147 and Si70; Si85 is bonded to F145, F144, O78 and O146; O146 is bonded to H148 and Si85; H147 is bonded to O77.", "eV": {"r²SCAN+rVV10": -0.46, "CCSD(T) on a cluster": -0.34, "HSE06-D3(BJ)": -0.33, "rev-vdW-DF2": -0.36, "RPBE": 0.05, "ωB97M-V": -0.41}, "agreement": "The slab's 4 methods with dispersion agree on the sign, and span 0.13 eV, or 28% of r²SCAN+rVV10's value. RPBE, without dispersion, has the opposite sign to r²SCAN+rVV10."}], "rate_constants": {"about": "log₁₀ of rates in s⁻¹ over one saddle at one site, by harmonic transition-state theory. Each takes its method's energies, and r²SCAN+rVV10's quantum vibrations of the atoms that the zero-point terms cover, with those under 50 cm⁻¹ raised to that. The spread is that of the methods with dispersion. It isn't the whole error, since tunnelling, other paths, anharmonic motion and the other atoms' entropy are left out. None is given where a barrier is too low for the theory, or from a molecule that the method binds by under 3kT. They haven't been checked against measurements, and aren't rates of growth or etching.", "tables": [{"of": "From the gas over saddle 2. It's for a free site and an ideal gas at 1 Torr, and holds while adsorbed molecules mostly desorb again. None is given where they would mostly fill the site.", "rates": [{"celsius": 250, "log10_per_second": {"r²SCAN+rVV10": -4.4, "CCSD(T) on a cluster": -7.0, "HSE06-D3(BJ)": -5.8, "rev-vdW-DF2": -4.9, "RPBE": -11.0, "ωB97M-V": -5.8}, "spread_in_decades": 2.6}, {"celsius": 600, "log10_per_second": {"r²SCAN+rVV10": -1.9, "CCSD(T) on a cluster": -3.4, "HSE06-D3(BJ)": -2.7, "rev-vdW-DF2": -2.2, "RPBE": -5.8, "ωB97M-V": -2.7}, "spread_in_decades": 1.5}]}, {"of": "From the adsorbed complex over saddle 2. The molecule can desorb instead, so this doesn't rank gases by how readily they react.", "rates": [{"celsius": 25, "log10_per_second": {"r²SCAN+rVV10": -10.2, "CCSD(T) on a cluster": -14.0, "HSE06-D3(BJ)": -11.7, "rev-vdW-DF2": -9.9, "RPBE": -15.5, "ωB97M-V": -11.9}, "spread_in_decades": 4.1}, {"celsius": 250, "log10_per_second": {"r²SCAN+rVV10": -0.9, "CCSD(T) on a cluster": -3.1, "HSE06-D3(BJ)": -1.8, "rev-vdW-DF2": -0.8, "RPBE": -4.0, "ωB97M-V": -1.9}, "spread_in_decades": 2.3}, {"celsius": 600, "log10_per_second": {"r²SCAN+rVV10": 4.0, "CCSD(T) on a cluster": 2.7, "HSE06-D3(BJ)": 3.5, "rev-vdW-DF2": 4.1, "RPBE": 2.2, "ωB97M-V": 3.4}, "spread_in_decades": 1.4}]}, {"of": "Backwards from the path's end over saddle 2.", "rates": [{"celsius": 25, "log10_per_second": {"r²SCAN+rVV10": -3.2, "CCSD(T) on a cluster": -5.5, "HSE06-D3(BJ)": -3.5, "rev-vdW-DF2": -2.4, "RPBE": -4.6, "ωB97M-V": -4.8}, "spread_in_decades": 3.1}, {"celsius": 250, "log10_per_second": {"r²SCAN+rVV10": 3.5, "CCSD(T) on a cluster": 2.2, "HSE06-D3(BJ)": 3.4, "rev-vdW-DF2": 4.0, "RPBE": 2.7, "ωB97M-V": 2.6}, "spread_in_decades": 1.8}, {"celsius": 600, "log10_per_second": {"r²SCAN+rVV10": 7.1, "CCSD(T) on a cluster": 6.3, "HSE06-D3(BJ)": 7.0, "rev-vdW-DF2": 7.3, "RPBE": 6.6, "ωB97M-V": 6.5}, "spread_in_decades": 1.0}]}]}, "states": {"about": "All of these are r²SCAN+rVV10's, unless a key names another method. An atom's number is its place in the cell, and a bonded neighbour is any atom within about 1.3 times the sum of the covalent radii, which at a saddle can be a mere contact. Energies count from the surface before the step, with any arriving gas far away. An imaginary wavenumber is from DFT's curvature along a direction that the optimiser's model gave, so its size is a lower limit. Stiff vibrations are the harmonic ones above 1300 cm⁻¹, of the atoms around the reacting bonds alone. A slab's gap and edges are those of the whole thin slab at its k-points, surface states and underside included, so they aren't the material's own. Where a molecule has no bound empty level, its LUMO is a state of its box. The dipole is the whole cell's, and is positive where its positive end is on top.", "in_order": [{"state": "the surface before the step", "is": "a minimum", "lengths_Å": {"Si85–O77": 1.59}, "bonded_neighbours_Å": {"O77": "Si85 1.59, Si70 1.63", "Si85": "F145 1.58, F144 1.58, O77 1.59, O78 1.60"}, "bader_charges_e": {"O77": -1.68, "Si85": 3.38}, "gap_eV": {"r²SCAN+rVV10": 6.24, "HSE06-D3(BJ)": 7.43}, "band_edges_from_the_vacuum_eV": {"r²SCAN+rVV10": {"highest_filled": -8.18, "lowest_empty": -1.93}, "HSE06-D3(BJ)": {"highest_filled": -9.1, "lowest_empty": -1.68}}, "dipole_e_Å": -0.08, "angles_deg": {"Si85–O77–Si70": 141}}, {"state": "the arriving gas", "is": "a molecule of H₂O", "lengths_Å": {"O146–H147": 0.96}, "stiff_vibrations_per_cm": [1643, 3811, 3912], "bonded_neighbours_Å": {"O146": "H147 0.96, H148 0.96", "H147": "O146 0.96"}, "bader_charges_e": {"O146": -1.14, "H147": 0.57}, "homo_lumo_gap_eV": {"r²SCAN+rVV10": 7.22, "HSE06-D3(BJ)": 7.97}}, {"state": "the adsorbed complex", "is": "a minimum off the path, the lowest that was found with the gas whole, which may lie at another site", "lengths_Å": {"O146–H147": 0.96, "O146–H127": 1.73, "H148–O125": 2.05}, "stiff_vibrations_per_cm": [1641, 3665, 3877], "bonded_neighbours_Å": {"O125": "H131 0.97, Si91 1.63", "H127": "O121 0.99", "O146": "H147 0.96, H148 0.97", "H147": "O146 0.96", "H148": "O146 0.97"}, "bader_charges_e": {"O125": -1.47, "H127": 0.66, "O146": -1.2, "H147": 0.59, "H148": 0.63, "sum over the atoms from the gas": 0.02}, "gap_eV": {"r²SCAN+rVV10": 6.3, "HSE06-D3(BJ)": 7.48}, "dipole_e_Å": 0.13}, {"state": "the path's start", "is": "a minimum", "energy_eV": -0.58, "lengths_Å": {"Si85–O146": 4.2, "O77–H147": 3.98, "O146–H147": 0.97, "Si85–O77": 1.6}}, {"state": "saddle 1", "is": "a saddle", "energy_eV": 0.01, "lengths_Å": {"Si85–O146": 2.15, "O77–H147": 2.44, "O146–H147": 0.99, "Si85–O77": 1.64}, "angles_deg": {"H147–O146–Si85": 112, "O77–Si85–O146": 80, "O146–H147–O77": 80, "Si85–O77–H147": 80}, "imaginary_wavenumber_per_cm": 70, "stiff_vibrations_per_cm": [1636, 3237, 3782], "bonded_neighbours_Å": {"O77": "Si70 1.62, Si85 1.64", "Si85": "F145 1.60, F144 1.62, O78 1.61, O77 1.64, O146 2.15", "O146": "H148 0.97, H147 0.99, Si85 2.15", "H147": "O146 0.99"}, "bader_charges_e": {"O77": -1.67, "Si85": 3.37, "O146": -1.25, "H147": 0.66, "sum over the atoms from the gas": 0.03}, "gap_eV": {"r²SCAN+rVV10": 6.24, "HSE06-D3(BJ)": 7.41}, "dipole_e_Å": 0.14}, {"state": "intermediate 1", "is": "a minimum", "energy_eV": -0.09, "lengths_Å": {"Si85–O146": 1.85, "O77–H147": 2.47, "O146–H147": 1.03, "Si85–O77": 1.69}}, {"state": "saddle 2", "is": "a saddle", "energy_eV": 0.66, "lengths_Å": {"Si85–O146": 1.79, "O77–H147": 1.27, "O146–H147": 1.18, "Si85–O77": 1.87}, "angles_deg": {"H147–O146–Si85": 81, "O77–Si85–O146": 74, "O146–H147–O77": 128, "Si85–O77–H147": 76}, "imaginary_wavenumber_per_cm": 1002, "stiff_vibrations_per_cm": [1342, 1899, 3764], "bonded_neighbours_Å": {"O77": "Si70 1.64, Si85 1.87", "Si85": "F145 1.59, F144 1.63, O78 1.60, O146 1.79, O77 1.87", "O146": "H148 0.97, H147 1.18, Si85 1.79", "H147": "O146 1.18"}, "bader_charges_e": {"O77": -1.58, "Si85": 3.37, "O146": -1.35, "H147": 0.65, "sum over the atoms from the gas": -0.06}, "gap_eV": {"r²SCAN+rVV10": 6.27, "HSE06-D3(BJ)": 7.45}, "dipole_e_Å": 0.03}, {"state": "the path's end", "is": "a minimum", "energy_eV": -0.35, "lengths_Å": {"Si85–O146": 1.62, "O77–H147": 0.97, "O146–H147": 2.73, "Si85–O77": 2.58}, "stiff_vibrations_per_cm": [3629, 3755], "bonded_neighbours_Å": {"O77": "H147 0.97, Si70 1.63", "Si85": "F145 1.57, F144 1.60, O78 1.60, O146 1.62", "O146": "H148 0.97, Si85 1.62", "H147": "O77 0.97"}, "bader_charges_e": {"O77": -1.45, "Si85": 3.37, "O146": -1.47, "H147": 0.61, "sum over the atoms from the gas": -0.2}, "gap_eV": {"r²SCAN+rVV10": 6.26, "HSE06-D3(BJ)": 7.46}, "dipole_e_Å": -0.18}]}, "structures": {"about": "Positions in Å of the reacting groups and the atoms that hold them, with the vacuum along +z. The minima and saddles are r²SCAN+rVV10's. The slab is periodic in its plane, so two bonded atoms may be printed a cell apart.", "the path's start": "Si70 -5.96 9.00 12.51; O77 -4.94 10.13 13.06; O78 -2.65 11.26 13.73; Si85 -3.85 10.33 14.22; F144 -4.52 10.93 15.51; F145 -3.20 8.97 14.70; O146 -6.27 12.87 16.54; H147 -6.52 11.99 16.20; H148 -6.21 12.76 17.49", "saddle 1": "Si70 -5.89 9.03 12.57; O77 -4.97 10.19 13.22; O78 -2.73 11.39 13.85; Si85 -3.77 10.27 14.35; F144 -3.49 10.13 15.94; F145 -3.08 8.84 14.07; O146 -5.24 11.52 15.28; H147 -6.17 11.27 15.05; H148 -5.15 11.35 16.23", "saddle 2": "Si70 -5.96 9.05 12.54; O77 -5.07 10.29 13.14; O78 -2.68 11.10 13.66; Si85 -3.76 10.22 14.46; F144 -3.00 10.19 15.91; F145 -3.68 8.64 14.29; O146 -5.08 11.22 15.14; H147 -5.57 10.96 14.10; H148 -5.61 10.89 15.88", "the path's end": "Si70 -6.01 9.03 12.48; O77 -5.15 10.35 12.93; O78 -2.67 11.20 13.79; Si85 -3.53 10.48 14.93; F144 -2.54 10.48 16.18; F145 -3.71 8.94 14.64; O146 -4.84 11.26 15.47; H147 -5.67 11.16 12.88; H148 -5.73 10.95 15.25"}, "run_times": ["r²SCAN+rVV10 relaxation, with the learned potential PET-MAD choosing the steps, 7 runs (145 to 148 atoms): 48 to 101 s each on 16 vCPUs (AMD EPYC, Intel Xeon).", "r²SCAN+rVV10 single point, with a search for lower electronic states, 12 runs (145 to 148 atoms): 48 to 158 s each on 16 vCPUs (AMD EPYC, Intel Xeon).", "search for the lowest product with the learned potential PET-MAD and D3(BJ) (148 atoms): 997 s on 16 vCPUs (AMD EPYC).", "search for the step's paths with the learned potential PET-MAD and D3(BJ) (148 atoms): 4,245 s on 16 vCPUs (AMD EPYC).", "starts for a second search with the learned potential PET-MAD and D3(BJ) (148 atoms): 656 s on 8 vCPUs (AMD EPYC).", "searches for saddles and their ends with a learned potential, and not DFT (148 atoms): 91 s on one shared H100.", "single points on a second search's paths with the learned potential PET-MAD and D3(BJ) (148 atoms): 159 s on 4 vCPUs (AMD EPYC).", "r²SCAN+rVV10 relaxation of a molecule in the DFT code, with the learned potential PET-MAD choosing the steps (3 atoms): 12 s on 8 vCPUs (AMD EPYC).", "r²SCAN+rVV10 single point of a molecule in the DFT code, with a search for lower electronic states (3 atoms): 12 s on 8 vCPUs (AMD EPYC).", "r²SCAN+rVV10 search for saddles and their ends in the DFT code, with the learned potential PET-MAD choosing the steps (148 atoms): 1,471 s on 16 vCPUs (AMD EPYC).", "rev-vdW-DF2 single point, with a search for lower electronic states, 2 runs (145 to 148 atoms): 33 to 63 s each on 16 vCPUs (AMD EPYC, Intel Xeon).", "RPBE single point, with a search for lower electronic states, 2 runs (145 to 148 atoms): 23 to 43 s each on 16 vCPUs (AMD EPYC, Intel Xeon).", "HSE06-D3(BJ) single point, with a search for lower electronic states (148 atoms): 16 s on one H100.", "ωB97M-V single point, with a search for lower electronic states (148 atoms): 29 s on one H100.", "rev-vdW-DF2 single point of a molecule in the DFT code, with a search for lower electronic states (3 atoms): 13 s on 8 vCPUs (AMD EPYC).", "RPBE single point of a molecule in the DFT code, with a search for lower electronic states (3 atoms): 6 s on 8 vCPUs (AMD EPYC).", "HSE06-D3(BJ) single point of a molecule in the DFT code, with a search for lower electronic states (3 atoms): 12 s on 8 vCPUs (AMD EPYC).", "ωB97M-V single point of a molecule in the DFT code, with a search for lower electronic states (3 atoms): 32 s on 8 vCPUs (AMD EPYC).", "HSE06-D3(BJ) single point, with a search for lower electronic states (145 atoms): 14 s on one H200.", "ωB97M-V single point, with a search for lower electronic states (145 atoms): 25 s on one H200.", "rev-vdW-DF2 single points on 4 structures in the DFT code, with a search for lower electronic states (148 atoms): 230 s on 16 vCPUs (Intel Xeon).", "RPBE single points on 4 structures in the DFT code, with a search for lower electronic states (148 atoms): 120 s on 16 vCPUs (AMD EPYC).", "HSE06-D3(BJ) single points on 4 structures in the DFT code, with a search for lower electronic states (148 atoms): 57 s on one H200.", "ωB97M-V single points on 4 structures in the DFT code, with a search for lower electronic states (148 atoms): 100 s on one H200.", "r²SCAN+rVV10 force constants by finite differences in the DFT code, 5 runs (145 to 148 atoms): 421 to 1,038 s each on 16 vCPUs (AMD EPYC, Intel Xeon).", "r²SCAN+rVV10 force constants by finite differences in the DFT code (3 atoms): 34 s on 8 vCPUs (AMD EPYC).", "single points of a molecule or a capped cluster in HSE06-D3(BJ), ωB97M-V, r²SCAN+rVV10, in a triple-zeta basis, in the DFT code, 7 runs (3 to 13 atoms): 4 to 15 s each on 8 vCPUs (AMD EPYC, AMD EPYC 9755, Intel Xeon).", "CCSD(T) of a molecule or a capped cluster in a triple-zeta basis, with MP2 in a quadruple-zeta one, in the DFT code, 6 runs (10 to 13 atoms): 36 to 67 s each on 16 vCPUs (AMD EPYC, AMD EPYC 9755, Intel Xeon).", "CCSD(T) of a molecule or a capped cluster in a triple-zeta basis, with MP2 in a quadruple-zeta one, in the DFT code (3 atoms): 4 s on 8 vCPUs (AMD EPYC)."]}